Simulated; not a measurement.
{"formula": "NbCo2Ir", "space_group": "Cmcm", "property": "plasma frequency and Fermi velocity", "method": {"name": "r²SCAN", "program": "The DFT code and BoltzTraP2 26.3.1", "known_error": "In our tests on 28 metals, its plasma frequencies missed the measured ones by 13% in the median and were mostly too high, most of all in the magnets Fe and FeSn, at 1.7 and 2.6 times the measured."}, "notes": ["BoltzTraP2 interpolated the bands from 2924 irreducible k-points. The sums over the Fermi surface are at 300 K, without spin–orbit coupling. The plasma frequency is Drude's, unscreened. All electrons are taken to have one mean free path λ, which isn't calculated. Correlations that make electrons heavier are left out.", "These are the figures of the magnetic order that is given, and can change much with that order.", "The remaining notes are on the crystal's structure and ground state.", "r²SCAN puts the magnetic metals Cr, Fe and Co too low in energy beside many of their compounds, so one that has been made can seem unstable, most of all where that element is among its competing phases.", "r²SCAN can give a metal moments that are too large, or that the real one lacks, and can choose the wrong order."], "structure": {"cell": {"a": 5.397, "b": 9.097, "c": 4.303}, "sites": [["Nb", "4c", 0, 0.1633, 0.25], ["Co", "8g", 0.241, 0.4184, 0.25], ["Ir", "4c", 0, 0.6585, 0.25]], "relaxed_in": "r²SCAN", "starting_structure": "a calculated one from the Open Quantum Materials Database"}, "values": {"plasma_frequency_eV": 3.32, "rms_fermi_velocity_1e5_m_per_s": 3.32, "resistivity_times_mean_free_path_1e-16_ohm_m2": 16.0, "lowest_plasma_frequency_eV": 2.81, "highest_plasma_frequency_eV": 3.63, "resistivity_times_mean_free_path_along_best_axis_1e-16_ohm_m2": 13.3, "resistivity_times_mean_free_path_along_worst_axis_1e-16_ohm_m2": 21.2}, "ground_state": {"method": "r²SCAN", "program": "dft", "energy_above_hull_meV_per_atom": 13, "magnetic_order": "antiferromagnetic"}, "notes_on_the_results": {"notes": ["The plasma frequency is 3.63 eV along a, 3.47 along b and 2.81 along c, with a root mean square of 3.32. On their own k-mesh, these sums have 0.51 states per eV and atom at the Fermi level.", "The resistivity times λ is 13.3 × 10⁻¹⁶ Ω m² along a, 15.2 along b and 21.2 along c, with a harmonic mean of 16.0."]}, "run_times": {"this_property": ["r²SCAN single point with band energies, 21 runs (16 atoms, 432 k-points, spin-polarised): from 33 s (bands at 75 k-points) to 94 s (bands at 320 k-points) on 16 vCPUs (AMD EPYC), summing to 20 min.", "BoltzTraP2, band interpolation and Boltzmann transport, 5 runs (16 atoms, 20 bands): from 4 s (75 irreducible k-points) to 58 s (2,924 irreducible k-points) on 4 vCPUs (AMD EPYC), summing to 86 s.", "Together these used 5.5 vCPU-hours."]}}